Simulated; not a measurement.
{"molecule": "RhCp(vtms)(CO)", "what": "The cross section and rate for the ionisation of carbonyl(cyclopentadienyl)(vinyltrimethylsilane)rhodium by electrons, with its polarisability, in the gas", "formula": "C11H17ORhSi", "ligands": {"Cp": "cyclopentadienyl", "vtms": "vinyltrimethylsilane", "CO": "carbonyl"}, "about": "Each species is calculated as one molecule in vacuum, in its lowest form found. Molecules are chosen to fill series, and some have never been made.", "series": ["The ions of RhCp(CO)L (L neutral), in the gas"], "method": {"structure": "The lowest form found of the neutral, a singlet, from starts that the learned potential OrbMol-v2 proposed. It was relaxed in ωB97X-D3(BJ), in PySCF.", "cross_section": "The binary-encounter-Bethe (BEB) model of Kim and Rudd (Phys. Rev. A 50, 3954), a formula with no fitted constant, on the binding and kinetic energies of Hartree–Fock orbitals from PySCF 2.15.1. Those are in def2-TZVP. The level with the largest share (97%) of the orbital that ωB97X-D3(BJ)'s ion lacks is moved to ωB97M-V's vertical ionisation energy, as is any that lies above that, and the others keep Hartree–Fock's energies, which are often too deep. The rates depend strongly on those levels, so they're rougher than the peak. It's the total over all the ions that a collision gives, but leaves out excitation followed by autoionisation. Orbitals of like energies are listed together. Atoms beyond Ne have that basis uncontracted, and SBKJC core potentials, after Huo and Kim (Chem. Phys. Lett. 319, 576). Ionisation from those cores is left out.", "on_G₀W₀'s_levels": "The same sum, on ωB97X-D3(BJ)'s orbitals in that basis, with their binding energies from PySCF's G₀W₀ (density-fitted, by analytic continuation), and with no level moved. Each estimates a band of the photoelectron spectrum, without spin–orbit coupling, though beyond about 20 eV a real band often breaks up into satellites. Levels that DFT puts deeper than 40 eV only keep DFT's energies, and are marked so. A level's make-up is Löwdin's, in the free atoms' orbitals.", "dipole_and_polarisability": "ωB97M-V without its VV10 term, in PySCF, with all electrons in x2c-TZVPPall and diffuse functions. The polarisability is the electronic part alone, from the dipole in small static fields."}, "checks_against_measurements": ["On 1 measured peak cross section of a transition metal's compound, BEB on Hartree–Fock's levels is off by 0.30 Å² (2.0%), but that is too few to judge. BEB on G₀W₀'s levels is off by 9.7%.", "The rates, and the cross sections away from the peak, aren't checked.", "On 23 measured first photoelectron bands of transition metals' compounds (mostly closed shells), G₀W₀ is off by a mean of 0.25 eV (2.6%) and at most 0.7 eV, which passes the limit of 5% that was set beforehand. Their deeper levels aren't checked.", "On 16 measured polarisabilities (of hydrides, halides, three metallocenes and OsO4), ωB97M-V is off by a mean of 0.31 Å³ (3.6%), which passes the limit of 6% that was set beforehand, as do its trends. It had no case like this one, so this counts as unchecked."], "vertical_ionisation_energy_eV": {"ωB97M-V": 7.39, "PBE0-D3(BJ)": 7.32, "r²SCAN-D4": 7.29, "B2GP-PLYP-D3(BJ)": 7.43}, "Hartree–Fock_orbitals_[binding_eV,kinetic_eV,electrons]": [[7.5, 38.4, 2, "moved to the ionisation energy"], [9.4, 33.7, 2], [10.3, 61.1, 2], [10.8, 54.7, 2], [11.0, 45.9, 2], [11.5, 48.2, 2], [11.6, 53.9, 2], [11.7, 35.3, 2], [12.1, 35.3, 2], [12.3, 43.8, 2], [14.4, 28.8, 6], [14.7, 31.8, 8], [15.0, 29.7, 2], [15.1, 25.1, 2], [15.4, 30.7, 2], [15.7, 25.4, 2], [15.8, 31.7, 2], [16.5, 34.1, 2], [16.9, 40.0, 2], [17.2, 51.9, 2], [17.6, 39.2, 2], [18.1, 42.1, 2], [19.7, 27.1, 2], [20.4, 35.8, 4], [21.6, 41.8, 2], [21.7, 58.4, 2], [25.0, 33.0, 4], [26.1, 30.8, 2], [26.5, 40.5, 4], [27.9, 36.8, 2], [32.2, 38.2, 2], [40.6, 77.3, 2], [64.5, 64.8, 6], [102.0, 43.3, 2], [305.9, 435.9, 22], [561.6, 794.4, 2]], "BEB_cross_section_Å²": {"8 eV": 0.143, "10 eV": 0.722, "12 eV": 1.85, "15 eV": 4.78, "20 eV": 11.9, "30 eV": 22.9, "50 eV": 32.2, "70 eV": 34.4, "100 eV": 33.8, "200 eV": 27.1, "500 eV": 16.1, "1000 eV": 9.78}, "its_peak": {"eV": 76, "Å²": 34.5}, "BEB_rate_coefficient_for_Maxwellian_electrons_m³_per_s": {"kT = 2 eV": {"value": 1.1e-15, "with_the_methods'_highest_and_lowest_ionisation_energies": [1.1e-15, 1.2e-15]}, "kT = 3 eV": {"value": 7.6e-15, "with_the_methods'_highest_and_lowest_ionisation_energies": [7.6e-15, 7.8e-15]}, "kT = 5 eV": {"value": 4.5e-14, "with_the_methods'_highest_and_lowest_ionisation_energies": [4.5e-14, 4.6e-14]}, "kT = 10 eV": {"value": 2.3e-13, "with_the_methods'_highest_and_lowest_ionisation_energies": [2.3e-13, 2.3e-13]}}, "on_G₀W₀'s_levels": {"G₀W₀_levels_[binding_eV,kinetic_eV,electrons,make-up]": [[7.4, 43.4, 2, "71% C 2p, 20% Rh 4d"], [8.2, 64.9, 2, "74% Rh 4d"], [8.9, 46.3, 2, "59% C 2p, 31% Rh 4d"], [9.3, 48.5, 2, "49% C 2p, 38% Rh 4d"], [9.3, 63.0, 2, "65% Rh 4d, 22% C 2p"], [10.4, 37.8, 2, "61% C 2p"], [10.4, 48.1, 2, "49% C 2p, 39% Rh 4d"], [10.8, 30.5, 2, "68% C 2p"], [10.8, 40.3, 2, "47% C 2p, 26% Rh 4d"], [11.1, 36.0, 2, "71% C 2p"], [13.4, 29.8, 8, "62% C 2p, 33% H 1s"], [13.5, 33.2, 6, "68% C 2p, 25% H 1s"], [13.7, 30.0, 2, "68% C 2p, 20% H 1s"], [14.0, 26.5, 2, "62% C 2p, 30% H 1s"], [14.1, 32.5, 2, "68% C 2p, 22% H 1s"], [14.4, 31.2, 2, "65% C 2p, 26% H 1s"], [14.5, 25.2, 2, "59% C 2p, 26% H 1s"], [14.8, 37.9, 2, "53% C 2p, 24% O 2p"], [15.2, 45.4, 4, "44% O 2p, 40% C 2p"], [15.4, 49.3, 2, "32% C 2p, 25% O 2p"], [16.0, 32.1, 2, "54% C 2p"], [17.7, 27.5, 2, "53% C 2p, 28% H 1s"], [18.2, 37.6, 4, "46% C 2p, 25% C 2s"], [18.4, 62.5, 2, "36% O 2p, 26% C 2s"], [18.8, 34.1, 2, "35% C 2s, 27% H 1s"], [21.9, 33.8, 4, "51% C 2s, 37% H 1s"], [22.6, 31.3, 2, "50% C 2s, 30% H 1s"], [22.7, 41.4, 4, "55% C 2s, 29% C 2p"], [23.6, 37.1, 2, "61% C 2s"], [27.1, 38.8, 2, "62% C 2s, 25% C 2p"], [34.1, 78.4, 2, "58% O 2s"], [56.6, 65.4, 4, "98% Rh 4p", "DFT's"], [57.3, 64.9, 2, "97% Rh 4p", "DFT's"], [90.2, 43.9, 2, "95% Rh 4s", "DFT's"], [279.9, 435.5, 22, "99% C 1s", "DFT's"], [524.7, 793.7, 2, "100% O 1s", "DFT's"]], "BEB_cross_section_Å²": {"8 eV": 0.133, "10 eV": 1.13, "12 eV": 3.2, "15 eV": 7.47, "20 eV": 16.4, "30 eV": 29.0, "50 eV": 38.9, "70 eV": 40.9, "100 eV": 39.6, "200 eV": 31.3, "500 eV": 18.4, "1000 eV": 11.1}, "its_peak": {"eV": 72, "Å²": 40.9}, "BEB_rate_coefficient_for_Maxwellian_electrons_m³_per_s": {"kT = 2 eV": 1.7e-15, "kT = 3 eV": 1.1e-14, "kT = 5 eV": 6.3e-14, "kT = 10 eV": 3e-13}, "agreement": "Its first level, at 7.38 eV, is within 1% of ωB97M-V's vertical ionisation energy without its spin–orbit shift. Its peak is 18% above that on Hartree–Fock's levels, and its rate at kT = 3 eV is 47% above theirs."}, "in_ωB97M-V": {"dipole_moment_D": 1.53, "mean_polarisability_Å³": 27.8}, "atoms_in_ωB97X-D3(BJ)_Å": "Rh 0.000 0.000 0.000; C 1.274 -0.803 1.713; C -0.109 -0.660 2.112; C -0.896 -1.574 1.360; C -0.021 -2.199 0.421; C 1.324 -1.763 0.684; H 2.121 -0.269 2.144; H -0.473 -0.008 2.906; H -1.969 -1.730 1.449; H -0.310 -2.946 -0.316; H 2.218 -2.098 0.163; C -1.001 -0.024 -1.857; C 0.363 0.309 -2.082; Si 1.632 -0.776 -2.908; C 1.620 -0.324 -4.731; C 1.241 -2.608 -2.784; C 3.336 -0.400 -2.228; H -1.783 0.736 -1.945; H -1.352 -1.044 -2.053; H 0.563 1.371 -2.283; H 0.642 -0.550 -5.187; H 1.815 0.751 -4.875; H 2.390 -0.883 -5.287; H 1.804 -3.144 -3.565; H 0.171 -2.803 -2.960; H 1.517 -3.051 -1.818; H 3.580 0.663 -2.391; H 3.401 -0.590 -1.147; H 4.108 -1.001 -2.735; C -0.199 1.825 0.157; O -0.334 2.961 0.244", "run_times": ["ωB97X-D3(BJ) relaxations of a neutral species, with its vibrations, and its single points in four functionals and with spin–orbit coupling, and its ions at that structure, its Hartree–Fock orbitals and its dipole in small fields, in PySCF (31 atoms): 4,218 s on 16 vCPUs (AMD EPYC).", "ωB97X-D3(BJ) single points of a neutral and its cation, with the neutral's Hartree–Fock orbitals and G0W0 levels, in PySCF (31 atoms): 853 s on 32 vCPUs (AMD EPYC)."]}